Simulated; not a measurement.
{"formula": "Ba2Sr(PO4)2", "space_group": "R-3m", "property": "effective masses", "method": {"name": "r²SCAN without spin–orbit coupling or phonons, as the bare bands' conductivity masses, averaged over each edge's carriers at 300 K", "program": "The DFT code and BoltzTraP2 26.3.1", "known_error": "We have no test on bands as narrow as its holes', whose masses depend strongly on the functional, and whose real carriers often hop as small polarons, while in our tests the electrons' masses of 12 semiconductors were 8% off HSE06's."}, "notes": ["A carrier's mass is the harmonic mean over directions.", "The distance to the next band is the least at one k-point, among the states within 0.1 eV of the edge.", "Coordinates of k are in the reciprocal axes of the conventional cell.", "The remaining notes are on the crystal's structure and ground state.", "The gap in r²SCAN is typically 20 to 30% too narrow, by our tests."], "structure": {"cell": {"a": 5.547, "c": 20.773}, "sites": [["Ba", "6c", 0, 0, 0.2072], ["Sr", "3a", 0, 0, 0], ["P", "6c", 0, 0, 0.4035], ["O", "6c", 0, 0, 0.33], ["O", "18h", 0.1521, 0.8479, 0.5712]], "relaxed_in": "r²SCAN", "starting_structure": "a calculated one from the Materials Project"}, "values": {"electron_mass_mₑ": 1.2, "electron_masses_by_direction_mₑ": {"in the ab plane": 1.2, "along c": 1.1}, "electron_density_of_states_mass_mₑ": 3.2, "effective_density_of_conduction_states_at_300_K_per_cm3": 1.4e+20, "conduction_bottom_at": "near k = (0.18, 0, 1.47)", "distance_to_the_next_conduction_band_eV": 0.03, "hole_mass_mₑ": 3.0, "hole_masses_by_direction_mₑ": {"in the ab plane": 4.6, "along c": 1.8}, "hole_density_of_states_mass_mₑ": 5.0, "effective_density_of_valence_states_at_300_K_per_cm3": 2.8e+20, "valence_top_at": "zone-boundary point k = (0, 0, 1.5)", "distance_to_the_next_valence_band_eV": 0.0}, "ground_state": {"method": "r²SCAN", "program": "dft", "energy_above_hull_meV_per_atom": 9, "magnetic_order": "none"}, "notes_on_the_results": {"notes": ["Two bands meet at the valence top."]}, "run_times": {"this_property": ["r²SCAN single point with band energies, 2 runs (13 atoms, 4×4×4 k-mesh): 9 s (bands at 1 k-point) and 15 s (bands at 40 k-points) on 4 vCPUs (AMD EPYC).", "r²SCAN single point with band energies, 4 runs (13 atoms, 4×4×4 k-mesh): from 9 s (bands at 203 k-points) to 11 s (bands at 320 k-points) on 16 vCPUs (AMD EPYC), summing to 38 s.", "BoltzTraP2, band interpolation and Boltzmann transport (13 atoms, 9 bands, 472 irreducible k-points): 8 s on 4 vCPUs (AMD EPYC).", "Together these used 12 vCPU-minutes."]}}